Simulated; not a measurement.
{"formula": "ZnCo(PO4)(OH)", "space_group": "P-1", "property": "effective masses", "method": {"name": "r²SCAN+U without spin–orbit coupling or phonons, as the bare bands' conductivity masses, averaged over each edge's carriers at 300 K", "program": "The DFT code and BoltzTraP2 26.3.1"}, "notes": ["A carrier's mass is the harmonic mean over directions.", "The distance to the next band is the least at one k-point, among the states within 0.1 eV of the edge.", "The moments are held in their order, which a real crystal may have lost at 300 K. Another order, even of nearly the same energy, can halve or double a heavy mass.", "Values are capped at 50 mₑ. A heavier mass is only rough, and the interpolation's noise can make it far too light.", "These masses can depend strongly on the U, and with the same U two codes differed by a quarter in one of our tests. Real carriers in such a crystal may hop as small polarons, which are left out.", "The remaining notes are on the crystal's structure and ground state.", "In our tests on oxides, the gap in r²SCAN with a U missed measured ones by 0.5 eV on average, and was about as often too wide as too narrow.", "r²SCAN+U can choose the wrong magnetic order, or give one to a crystal that really has none."], "caution": "Some of these results are doubtful; see the notes after them.", "structure": {"cell": {"a": 5.27, "b": 5.581, "c": 7.371, "alpha": 94.79, "beta": 100.01, "gamma": 92.91}, "sites": [["Zn", "2i", 0.3878, 0.292, 0.3655], ["Co", "1a", 0, 0, 0], ["Co", "1c", 0, 0.5, 0], ["H", "2i", 0.0922, 0.7573, 0.7196], ["P", "2i", 0.4444, 0.2019, 0.7821], ["O", "2i", 0.0523, 0.2742, 0.2179], ["O", "2i", 0.2577, 0.2501, 0.9163], ["O", "2i", 0.2737, 0.774, 0.1168], ["O", "2i", 0.379, 0.9494, 0.6784], ["O", "2i", 0.4122, 0.3902, 0.6356]], "relaxed_in": "r²SCAN+U (U = 2.3 eV on Co)", "starting_structure": "a calculated one from the Materials Project"}, "values": {"electron_mass_mₑ": "over 50", "electron_masses_by_direction_mₑ": {"at 18° from [011]": 50, "at 25° from b": "over 50", "at 15° from a": "over 50"}, "electron_density_of_states_mass_mₑ": 7.5, "effective_density_of_conduction_states_at_300_K_per_cm3": 5.2e+20, "distance_to_the_next_conduction_band_of_its_spin_eV": 0.04, "hole_mass_mₑ": 9.6, "hole_masses_by_direction_mₑ": {"along b": 3.2, "at 4° from a": "over 50", "at 3° from the normal to the ab plane": "over 50"}, "hole_density_of_states_mass_mₑ": 12, "effective_density_of_valence_states_at_300_K_per_cm3": 1e+21, "distance_to_the_next_valence_band_of_its_spin_eV": 0.19}, "ground_state": {"method": "r²SCAN+U", "program": "dft", "energy_above_hull_meV_per_atom": 0, "magnetic_order": "antiferromagnetic"}, "notes_on_the_results": {"notes": ["Electrons: 49.9 mₑ at 18° from [011], 53 at 25° from b and 59 at 15° from a, with a harmonic mean of 54. Their density-of-states mass, with all bands and valleys, is 7.54 mₑ. At the edge's own wavevector, the next band of its spin lies 0.07 eV higher. Among the states within 0.1 eV of the edge, that vertical distance falls to about 0.04 eV.", "Holes: 3.21 mₑ along b, 1500 at 4° from a and 6900 at 3° from the normal to the ab plane, with a harmonic mean of 9.62. Their density-of-states mass, with all bands and valleys, is 12.0 mₑ. At the edge's own wavevector, the next band of its spin lies 0.24 eV lower. Among the states within 0.1 eV of the edge, that vertical distance falls to about 0.19 eV.", "The magnetic cell is twice as large as the crystal's primitive cell. That folds the bands, so the next band can be the same one, brought from another wavevector."], "on_the_method": {"known_error": "We have no test on magnets or on bands as narrow as its electrons' and holes', whose masses depend strongly on the functional and the U, and whose real carriers often hop as small polarons."}}, "run_times": {"this_property": ["r²SCAN+U single point with band energies, 6 runs (36 atoms, 112 k-points, spin-polarised): from 46 s (bands at 1 k-point) to 2.6 min (bands at 320 k-points) on 16 vCPUs (AMD EPYC), summing to 11 min.", "BoltzTraP2, band interpolation and Boltzmann transport (36 atoms, 16 bands, 593 irreducible k-points): 11 s on 4 vCPUs (AMD EPYC).", "Together these used 3.0 vCPU-hours."]}}